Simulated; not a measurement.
{"material": "GaN with Be on 8.33% of the cation sites and Si on 8.33% of the cation sites, stress-free", "series": ["GaN with 4 X on cation sites and 4 Si on cation sites, in a cell of 48 formula units, stress-free: the element X changes", "GaN with 4 Be on cation sites and 4 X on cation sites, in a cell of 48 formula units, stress-free: the element X changes", "GaN with n Be on cation sites and n Si on cation sites, in a cell of 48 formula units, stress-free: the number n changes"], "method": "Plane-wave PAW DFT in our DFT code, with static nuclei, in a neutral periodic cell of 48 formula units, Ga40Be4Si4N48. Structures were searched with the learned potential PET-MAD, which also proposed the steps, and relaxed on r²SCAN+rVV10's forces at the k-point (¼, ¼, ¼). Values in r²SCAN, PBEsol and LDA are each relaxed again in that functional, on its own lattice, and HSE06's are single points on the r²SCAN+rVV10 structures. Energies, gaps and charges are taken on four k-points that include Γ, after a search for lower electronic states, which also tries spin in the main method, and in the others if the gap is narrow. A gap is between the last filled and the first empty level there, a defect's included. The smooth cutoff is centred at 570 eV, or 510 eV in HSE06. The cell's size and c/a are free, and it keeps its hexagonal or cubic shape. The cations are in one fixed quasi-random arrangement. Coordinations are Hoppe's effective ones, with their weighted bond lengths. The layered structure is the wurtzite's own cell, relaxed with each column's mean buckling held at zero, so it needn't be a minimum. Rock salt and zinc blende have a quasi-random arrangement of their own. Two cells' levels are lined up by the mean electrostatic potential at their N atoms. There is no vibrational, surface or interface energy.", "known_errors": ["The checks against measurements give mean differences, for r²SCAN+rVV10 unless another method is named. Our marks were set beforehand. A value's is in brackets, and changes between compositions or stresses have to be within 50% of their size, with 80% going the right way.", "The lattice constant a, against AlScN and GaScN films: 0.8% off on 13 values (mark 1%); the changes are 31% off; 9 of 9 go the right way. This met our marks.", "The ratio c/a, against AlScN, AlBN, GaScN and ZnMgO films: 0.9% off on 20 values (mark 1.5%); the changes are 33% off; 12 of 12 go the right way. This met our marks.", "The HSE06 gap, against AlScN, AlBN, AlYN and ZnMgO films: 12% off on 13 values (mark 10%); the changes are 39% off; 7 of 8 go the right way. This missed our marks.", "The dopant's share past which rock salt is lower than wurtzite, against where it first appears in films: 33% off on 4 values (mark 25%). This missed our marks. It's 49% against 35 to 40% in AlScN, 37% against 58% in ZnMgO, and 19% against 30% in AlCrN.", "Other dopants weren't checked, nor the effects of vacancies or strain.", "VASP's r²SCAN+rVV10 differs by 1% on 7 energies (of 339 meV per formula unit on average).", "In undoped crystals, on 33 energies (of 350 meV per formula unit on average), the differences from the RPA are 3% for r²SCAN+rVV10, 5% for r²SCAN, 9% for PBEsol, 6% for LDA and 4% for HSE06.", "A doped cell's stress-free phases are searched twice, the second time harder. So a lower form may remain.", "Another quasi-random arrangement of the dopants changed 36 energies between phases by 5% on average, and 27 meV per formula unit at most."], "energy_over_the_wurtzite_phase_meV_per_formula_unit": {"layered hexagonal (held flat)": {"r²SCAN+rVV10": 458.7, "r²SCAN": 462.7, "PBEsol": 433.1, "LDA": 449.4, "HSE06": 457.2, "methods_agree_on_the_sign": "yes"}, "rock salt": {"r²SCAN+rVV10": 878.6, "r²SCAN": 924.6, "PBEsol": 826.7, "LDA": 844.8, "HSE06": 920.8, "methods_agree_on_the_sign": "yes"}, "zinc blende": {"r²SCAN+rVV10": -10.0, "r²SCAN": -9.4, "PBEsol": -10.5, "LDA": -12.0, "HSE06": -5.5, "methods_agree_on_the_sign": "yes"}}, "lowest_of_these": {"r²SCAN+rVV10": "zinc blende", "r²SCAN": "zinc blende", "PBEsol": "zinc blende", "LDA": "zinc blende", "HSE06": "zinc blende"}, "changes": {"from": "GaN, stress-free", "the layered hexagonal (held flat) phase's energy over the wurtzite phase's, in meV per formula unit": {"r²SCAN+rVV10": -31.5, "r²SCAN": -32.7, "PBEsol": -35.0, "LDA": -37.6, "HSE06": -32.5, "methods_agree_on_the_sign": "yes"}, "the rock salt phase's energy over the wurtzite phase's, in meV per formula unit": {"r²SCAN+rVV10": -12.7, "r²SCAN": -22.5, "PBEsol": -33.8, "LDA": -35.8, "HSE06": -34.3, "methods_agree_on_the_sign": "yes"}, "the zinc blende phase's energy over the wurtzite phase's, in meV per formula unit": {"r²SCAN+rVV10": -23.7, "r²SCAN": -23.4, "PBEsol": -22.1, "LDA": -22.8, "HSE06": -24.4, "methods_agree_on_the_sign": "yes"}, "the wurtzite phase's gap, in eV": {"r²SCAN+rVV10": 0.07, "r²SCAN": 0.08, "PBEsol": 0.06, "LDA": 0.04, "HSE06": 0.07, "methods_agree_on_the_sign": "yes"}, "the wurtzite phase's last filled and first empty levels, in eV": {"HSE06": [0.22, 0.28]}}, "phases": {"wurtzite": {"search": "PET-MAD relaxed 51 starts, of which 51 kept this phase, and r²SCAN+rVV10 refined 2.", "r²SCAN+rVV10": {"a_A": 3.129, "c_A": 5.098, "c_over_a": 1.629, "mean_u": 0.3773, "least_and_most_buckling_of_a_column_A": [0.54, 0.74], "volume_per_cation_site_A3": 21.61, "by_element": {"Ga": {"coordination": 3.9, "bond_A": 1.936, "bader_charge_e": 1.67}, "Be": {"coordination": 3.9, "bond_A": 1.802, "bader_charge_e": 1.73}, "Si": {"coordination": 4.0, "bond_A": 1.776, "bader_charge_e": 3.14}, "N": {"coordination": 3.8, "bond_A": 1.902, "bader_charge_e": -1.79}}}, "r²SCAN": {"a_A": 3.136, "c_A": 5.108}, "PBEsol": {"a_A": 3.134, "c_A": 5.109}, "LDA": {"a_A": 3.106, "c_A": 5.065}, "gap_eV": {"r²SCAN+rVV10": 2.44, "r²SCAN": 2.44, "PBEsol": 1.95, "LDA": 2.17, "HSE06": 3.33}}, "layered hexagonal (held flat)": {"r²SCAN+rVV10": {"a_A": 3.235, "c_A": 4.705, "c_over_a": 1.454, "mean_u": 0.5, "least_and_most_buckling_of_a_column_A": [0.0, 0.0], "volume_per_cation_site_A3": 21.33, "by_element": {"Ga": {"coordination": 3.5, "bond_A": 1.928, "bader_charge_e": 1.7}, "Be": {"coordination": 3.0, "bond_A": 1.718, "bader_charge_e": 1.74}, "Si": {"coordination": 3.7, "bond_A": 1.792, "bader_charge_e": 3.13}, "N": {"coordination": 3.3, "bond_A": 1.883, "bader_charge_e": -1.82}}}, "r²SCAN": {"a_A": 3.236, "c_A": 4.747}, "PBEsol": {"a_A": 3.243, "c_A": 4.711}, "LDA": {"a_A": 3.216, "c_A": 4.664}, "gap_eV": {"r²SCAN+rVV10": 2.04, "r²SCAN": 2.02, "PBEsol": 1.55, "LDA": 1.8, "HSE06": 2.88}, "last_filled_and_first_empty_levels'_shifts_from_the_wurtzite_phase_eV": {"HSE06": [0.38, -0.07]}}, "rock salt": {"search": "PET-MAD relaxed 67 starts, of which 67 kept this phase, and r²SCAN+rVV10 refined 8.", "r²SCAN+rVV10": {"a_A": 4.178, "volume_per_cation_site_A3": 18.24, "by_element": {"Ga": {"coordination": 5.8, "bond_A": 2.089, "bader_charge_e": 1.76}, "Si": {"coordination": 5.9, "bond_A": 1.937, "bader_charge_e": 3.12}, "Be": {"coordination": 3.0, "bond_A": 1.724, "bader_charge_e": 1.73}, "N": {"coordination": 5.2, "bond_A": 2.034, "bader_charge_e": -1.87}}}, "r²SCAN": {"a_A": 4.189}, "PBEsol": {"a_A": 4.189}, "LDA": {"a_A": 4.151}, "gap_eV": {"r²SCAN+rVV10": 1.55, "r²SCAN": 1.55, "PBEsol": 0.99, "LDA": 1.01, "HSE06": 2.3}, "last_filled_and_first_empty_levels'_shifts_from_the_wurtzite_phase_eV": {"HSE06": [-0.06, -1.09]}}, "zinc blende": {"search": "PET-MAD relaxed 51 starts, of which 51 kept this phase, and r²SCAN+rVV10 refined 2.", "r²SCAN+rVV10": {"a_A": 4.42, "volume_per_cation_site_A3": 21.59, "by_element": {"Ga": {"coordination": 4.0, "bond_A": 1.938, "bader_charge_e": 1.65}, "Si": {"coordination": 4.0, "bond_A": 1.771, "bader_charge_e": 3.14}, "Be": {"coordination": 3.9, "bond_A": 1.802, "bader_charge_e": 1.73}, "N": {"coordination": 3.9, "bond_A": 1.904, "bader_charge_e": -1.78}}}, "r²SCAN": {"a_A": 4.429}, "PBEsol": {"a_A": 4.428}, "LDA": {"a_A": 4.388}, "gap_eV": {"r²SCAN+rVV10": 2.5, "r²SCAN": 2.5, "PBEsol": 2.02, "LDA": 2.25, "HSE06": 3.37}, "last_filled_and_first_empty_levels'_shifts_from_the_wurtzite_phase_eV": {"HSE06": [-0.19, -0.15]}}}, "r²SCAN+rVV10_structure_of_the_wurtzite_phase": {"cell_A": [[9.387, 0.0, 0.0], [0.0, 10.84, 0.0], [0.0, 0.0, 10.196]], "fractional_positions": {"Ga": "0.9972 0.9976 0.9987; 0.1690 0.2503 0.9983; 0.0008 0.1674 0.2504; 0.1689 0.4171 0.2521; 0.0051 0.9986 0.5022; 0.1728 0.2451 0.5028; 0.0008 0.1662 0.7513; 0.1750 0.4216 0.7459; 0.9984 0.4991 0.9981; 0.1739 0.7485 0.9934; 0.9995 0.6665 0.2520; 0.1718 0.9174 0.2574; 0.0024 0.5019 0.5021; 0.1708 0.7527 0.5060; 0.0035 0.6685 0.7510; 0.1742 0.9143 0.7462; 0.3391 0.9993 0.9974; 0.5014 0.2493 0.9933; 0.3352 0.1636 0.2554; 0.4972 0.4176 0.2515; 0.4951 0.2475 0.5077; 0.3369 0.1663 0.7461; 0.3386 0.5039 0.9871; 0.4984 0.7522 0.9908; 0.5017 0.9198 0.2526; 0.4956 0.7545 0.5030; 0.4965 0.9154 0.7502; 0.8287 0.2464 0.9987; 0.6626 0.1662 0.2467; 0.6594 0.0008 0.5011; 0.8319 0.2473 0.5006; 0.6617 0.1677 0.7551; 0.8282 0.4162 0.7491; 0.6634 0.4980 0.9925; 0.8277 0.7547 0.9984; 0.8271 0.9201 0.2492; 0.6618 0.4994 0.5034; 0.8330 0.7532 0.5019; 0.6575 0.6627 0.7481; 0.8285 0.9184 0.7556", "Be": "0.3345 0.9994 0.5032; 0.5014 0.4172 0.7450; 0.3362 0.6666 0.7445; 0.6653 0.9998 0.9998", "Si": "0.3361 0.6612 0.2516; 0.3354 0.5005 0.5060; 0.8335 0.4181 0.2525; 0.6665 0.6639 0.2538", "N": "0.0008 0.9971 0.1904; 0.1688 0.2520 0.1901; 0.0013 0.1685 0.4385; 0.1811 0.4233 0.4438; 0.0001 0.9976 0.6913; 0.1667 0.2524 0.6899; 0.9997 0.1674 0.9421; 0.1676 0.4193 0.9381; 0.9882 0.4937 0.1955; 0.1835 0.7403 0.1942; 0.0015 0.6688 0.4391; 0.1784 0.9190 0.4445; 0.9983 0.4995 0.6888; 0.1782 0.7424 0.6923; 0.9983 0.6683 0.9451; 0.1678 0.9162 0.9388; 0.3346 0.9980 0.1864; 0.4976 0.2551 0.1867; 0.3348 0.1560 0.4430; 0.4857 0.4229 0.4410; 0.3353 0.0013 0.6776; 0.5003 0.2627 0.6940; 0.3328 0.1661 0.9367; 0.5005 0.4161 0.9268; 0.3335 0.5118 0.1876; 0.5009 0.7310 0.1989; 0.3341 0.6518 0.4274; 0.4889 0.9191 0.4400; 0.3414 0.5065 0.6755; 0.4892 0.7448 0.6887; 0.3360 0.6675 0.9230; 0.5111 0.9203 0.9425; 0.6647 0.0009 0.1784; 0.8312 0.2661 0.1941; 0.6635 0.1696 0.4362; 0.8328 0.4183 0.4256; 0.6641 0.0012 0.6879; 0.8325 0.2492 0.6882; 0.6662 0.1559 0.9449; 0.8321 0.4152 0.9393; 0.6787 0.5054 0.1994; 0.8176 0.7426 0.1948; 0.6650 0.6662 0.4260; 0.8318 0.9190 0.4382; 0.6573 0.4944 0.6886; 0.8299 0.7484 0.6901; 0.6657 0.6651 0.9392; 0.8223 0.9219 0.9452"}}, "run_times": ["one phase's search with PET-MAD, and its r²SCAN+rVV10 relaxations in our DFT code, 6 runs (96 atoms): 81 to 649 s each on 8 vCPUs (AMD EPYC 9755, Intel Xeon).", "one route's r²SCAN+rVV10 relaxations and elastic bands in our DFT code, with starts and steps from PET-MAD (96 atoms): 1,020 s on 8 vCPUs (AMD EPYC 9755).", "r²SCAN+rVV10 single points in our DFT code, with a search for lower electronic states and Bader charges (96 atoms): 694 s on 8 vCPUs (AMD EPYC 9755).", "the phases, bands and saddle relaxed again in r²SCAN, in our DFT code, with steps from PET-MAD (96 atoms): 771 s on 8 vCPUs (AMD EPYC 9755).", "r²SCAN single points in our DFT code, with a search for lower electronic states (96 atoms): 159 s on 8 vCPUs (AMD EPYC 9755).", "the phases, bands and saddle relaxed again in PBEsol, in our DFT code, with steps from PET-MAD (96 atoms): 391 s on 8 vCPUs (AMD EPYC 9755).", "PBEsol single points in our DFT code, with a search for lower electronic states (96 atoms): 94 s on 8 vCPUs (AMD EPYC 9755).", "the phases, bands and saddle relaxed again in LDA, in our DFT code, with steps from PET-MAD (96 atoms): 363 s on 8 vCPUs (AMD EPYC 9755).", "LDA single points in our DFT code, with a search for lower electronic states (96 atoms): 86 s on 8 vCPUs (AMD EPYC 9755).", "HSE06 single points in our DFT code, with a search for lower electronic states (96 atoms): 40 s on one H100."]}